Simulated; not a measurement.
{"formula": "NiN2S2", "space_group": "C2/m", "property": "relaxed structure and formation energy", "method": {"name": "r²SCAN+rVV10", "program": "dft", "known_error": "On layered crystals in our tests, it missed measured formation enthalpies by 0.08 eV per atom and volumes by 1.9% on average. Its competing phases and elements may have used any of our builds. Put on one zero, their energies agreed within 0.13 meV per atom in nine of ten, but about one magnetic run in fifty ended in another state."}, "notes": ["A learned potential took the relaxation's first steps, and DFT finished it. No distortion of lower symmetry was looked for, except any that an order of spins or orbitals brings, so the crystal may be unstable against one.", "The hull is built from a list of measured and predicted phases of these elements, in the same method. Most of those were relaxed by a learned potential and then loosely by DFT, which in a few left the potential's cell as it was.", "In our tests the cohesive energies of 22 transition metals missed by 0.4 eV per atom on average, and a compound carries its elements' errors in proportion.", "Our list of phases has no other structure of this formula, so none was compared."], "caution": "Some of these results are doubtful; see the notes after them.", "values": {"formation_energy_eV_per_atom": -0.198, "energy_above_hull_meV_per_atom": 96, "cohesive_energy_eV_per_atom": 4.33, "band_gap_eV": 0.65, "gap_is_direct": false, "least_direct_gap_eV": 1.08, "density_g_per_cm3": 2.78, "volume_Å3_per_atom": 18.04, "magnetic_order": "none", "dimensions_of_bonding": 2, "is_polar": false, "nearest_neighbours_Å": {"N–N": 1.09, "Ni–S": 2.25}, "neighbours": {"Ni": "6 S at 2.25 Å [NiS₆ octahedron, angles 85 to 95°]", "N": "1 N at 1.09 Å", "S": "3 Ni at 2.25 Å"}, "shortest_distances_of_other_pairs_Å": {"Ni–Ni": 3.31}, "lowest_mixture_of_other_formulas": [{"formula": "NiS2", "space_group": "Pa-3", "share_of_atoms": 0.6, "formation_energy_eV_per_atom": -0.46, "structure_is_from": "the Materials Project"}, {"formula": "N2", "space_group": "P4_2/mnm", "share_of_atoms": 0.4, "formation_energy_eV_per_atom": -0.047, "structure_is_from": "the Materials Project"}], "energy_above_that_mixture_meV_per_atom": 96}, "structure": {"cell": {"a": 5.747, "b": 3.312, "c": 9.557, "beta": 82.75}, "sites": [["Ni", "2a", 0, 0, 0], ["N", "4i", 0.5494, 0, 0.4472], ["S", "4i", 0.3071, 0, 0.1243]], "relaxed_in": "r²SCAN+rVV10", "before_relaxation": {"source": "a calculated one from the Alexandria database", "space_group": "C2/m", "cell": {"a": 5.821, "b": 3.358, "c": 11.286, "beta": 98.13}, "sites": [["Ni", "2a", 0, 0, 0], ["N", "4i", 0.4755, 0, 0.4505], ["S", "4i", 0.3617, 0, 0.1042]]}}, "notes_on_the_results": {"notes": ["With a gap as narrow as this crystal's, r²SCAN+rVV10 can put the wrong valley lowest, as it does in Ge.", "In a separate calculation of its elastic constants at 0 K, a strain lowered the structure's energy, so it came out mechanically unstable. These values are for it undistorted.", "The crystal's relaxation moved far from the starting structure.", "Through its 6 S, Ni shares edges with 6 Ni. That count leaves out N.", "The strongest bonds, judged by their lengths, form layers and separate N₂ groups, and the shortest contact between those is N–N at 3.11 Å. That joins two of one kind of part, and not parts of different kinds.", "The formation energy is relative to ferromagnetic fcc Ni, N₂ molecules and orthorhombic S₈.", "No lower state came from starting with parallel spins.", "The band gap is indirect, from Γ to a point near k = (0.75, 0.25, −0.13). The least direct gap lies at a point near k = (0.42, 0, −0.2). Here k is in the reciprocal axes of the conventional cell.", "At its size, the gap in r²SCAN+rVV10 is typically 20 to 40% too narrow, by our tests, and can be under half the real one."]}, "run_times": {"relaxation_and_ground_state": ["The learned potential PET-OMat, first guess at the structure, which DFT may not use (5 atoms): 8 s on 4 vCPUs (Intel Xeon).", "r²SCAN+rVV10 single point, 4 runs (5 atoms): from 6 s (144 k-points, light settings) to 9 s (480 k-points) on 4 vCPUs (AMD EPYC), summing to 29 s.", "r²SCAN+rVV10 relaxation, 2 runs (5 atoms): 6 s (484 k-points, 2 steps) and 12 s (200 k-points, 12 steps) on 16 vCPUs (AMD EPYC).", "r²SCAN+rVV10 relaxation (5 atoms, 200 k-points, 3 steps): 9 s on 4 vCPUs (AMD EPYC).", "r²SCAN+rVV10 single point with band energies (5 atoms, 288 k-points, bands at 366 k-points): 8 s on 16 vCPUs (AMD EPYC).", "r²SCAN+rVV10 single point with band energies, 2 runs (5 atoms, 288 k-points): 7 s (bands at 62 k-points) and 7 s (bands at 15 k-points) on 4 vCPUs (AMD EPYC).", "Together these used 11 vCPU-minutes."]}}